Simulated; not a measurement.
{"formula": "Ti4Rh3Pd", "space_group": "Pmma", "property": "relaxed structure and formation energy", "method": {"name": "r²SCAN", "program": "dft", "known_error": "On alloys and other crystals with few anions or none in our tests, it missed measured formation enthalpies by 0.05 eV per atom and volumes by 1.5% on average. Its competing phases and elements may have used any of our builds. Put on one zero, their energies agreed within 0.13 meV per atom in nine of ten, but about one magnetic run in fifty ended in another state."}, "notes": ["A learned potential took the relaxation's first steps, and DFT finished it. No distortion of lower symmetry was looked for, except any that an order of spins or orbitals brings, so the crystal may be unstable against one.", "The hull is built from a list of measured and predicted phases of these elements, in the same method. Most of those were relaxed by a learned potential and then loosely by DFT, which in a few left the potential's cell as it was.", "In our tests the cohesive energies of 22 transition metals missed by 0.4 eV per atom on average, and a compound carries its elements' errors in proportion.", "The states at the Fermi level are averaged over about 0.1 eV.", "A label such as Ti1 counts that element's sites, in the structure's order.", "The formation energy is relative to ω-Ti (lower in r²SCAN than its usual form), fcc Rh and fcc Pd (ferromagnetic in r²SCAN, unlike the real metal; the moments lower that metal by about 10 meV per Pd atom).", "Our list of phases has no other structure of this formula, so none was compared."], "caution": "Some of these results are doubtful; see the notes after them.", "values": {"formation_energy_eV_per_atom": -0.715, "energy_above_hull_meV_per_atom": 40, "cohesive_energy_eV_per_atom": 5.61, "band_gap_eV": 0.0, "states_at_fermi_level_per_eV_per_atom": 0.81, "unenhanced_sommerfeld_coefficient_mJ_per_K2_per_mol_of_atoms": 1.9, "density_g_per_cm3": 8.42, "volume_Å3_per_atom": 14.95, "magnetic_order": "antiferromagnetic", "kind_of_order_is_decided_in_this_method": true, "net_moment_μB_per_formula_unit": 0.0, "dimensions_of_bonding": 3, "is_polar": false, "nearest_neighbours_Å": {"Ti–Rh": 2.64, "Ti–Pd": 2.69}, "neighbours": {"Ti1": "6 Rh (2 at 2.68, 2 at 2.70 and 2 at 2.71 Å), 2 Pd at 2.74 Å and 6 Ti (4 at 2.85 to 3.01 and 2 at 3.43 Å)", "Ti2": "6 Rh at 2.64 to 2.79 Å, 2 Pd at 2.69 Å and 6 Ti (4 at 2.85 to 3.01 and 2 at 3.43 Å)", "Rh1": "8 Ti (4 at 2.67 and 4 at 2.71 Å), 2 Pd at 2.89 Å and 2 Rh at 2.95 Å [cuboctahedron]", "Rh2": "8 Ti (2 at 2.64, 4 at 2.68 and 2 at 2.79 Å) and 4 Rh (2 at 2.89 and 2 at 2.95 Å) [anticuboctahedron]", "Rh3": "8 Ti (2 at 2.69, 4 at 2.70 and 2 at 2.78 Å), 2 Rh at 2.89 Å and 2 Pd at 2.98 Å [anticuboctahedron]", "Pd": "8 Ti (4 at 2.69 and 4 at 2.74 Å) and 4 Rh (2 at 2.89 and 2 at 2.98 Å) [cuboctahedron]"}, "lowest_mixture_of_other_formulas": [{"formula": "TiRh", "space_group": "Cmcm", "share_of_atoms": 0.65, "formation_energy_eV_per_atom": -0.814, "structure_is_by_analogy": true}, {"formula": "Ti3Pd5", "space_group": "P4/mmm", "share_of_atoms": 0.2, "formation_energy_eV_per_atom": -0.63, "structure_is_from": "the Materials Project"}, {"formula": "Ti2Rh", "space_group": "I4/mmm", "share_of_atoms": 0.15, "formation_energy_eV_per_atom": -0.667, "structure_is_from": "the Materials Project"}], "energy_above_that_mixture_meV_per_atom": 40}, "structure": {"cell": {"a": 8.941, "b": 5.787, "c": 4.621}, "sites": [["Ti", "4g", 0, 0.2459, 0], ["Ti", "4k", 0.25, 0.2461, 0.4365], ["Rh", "2c", 0, 0, 0.5], ["Rh", "2e", 0.25, 0, 0.9167], ["Rh", "2f", 0.25, 0.5, 0.9254], ["Pd", "2d", 0, 0.5, 0.5]], "relaxed_in": "r²SCAN", "before_relaxation": {"source": "a calculated one from the Alexandria database", "space_group": "Pmma", "cell": {"a": 9.006, "b": 5.811, "c": 4.642}, "sites": [["Ti", "4g", 0, 0.2462, 0], ["Ti", "4k", 0.25, 0.2459, 0.433], ["Rh", "2c", 0, 0, 0.5], ["Rh", "2e", 0.25, 0, 0.9177], ["Rh", "2f", 0.25, 0.5, 0.9247], ["Pd", "2d", 0, 0.5, 0.5]]}}, "notes_on_the_results": {"notes": ["Only some starts reach its moments, and DFT often gives such a metal moments that the real one lacks, so this one's may not be real."]}, "run_times": {"relaxation_and_ground_state": ["The learned potential PET-MAD, first guess at the structure, which DFT may not use (16 atoms): 11 s on 4 vCPUs (AMD EPYC).", "r²SCAN single point, 2 runs (16 atoms): 19 s (140 k-points, light settings) and 31 s (36 k-points, spin-polarised) on 4 vCPUs (Intel Xeon).", "r²SCAN single point, 15 runs: from 12 s (16 atoms, 140 k-points, spin-polarised, light settings) to 1.8 min (32 atoms, 72 k-points, spin-polarised, light settings) on 16 vCPUs (Intel Xeon), summing to 11 min.", "r²SCAN relaxation, 4 runs (5 steps): from 32 s (16 atoms, 180 k-points, spin-polarised) to 2.7 min (32 atoms, 180 k-points, spin-polarised) on 16 vCPUs (Intel Xeon), summing to 4.9 min.", "r²SCAN single point with band energies (32 atoms, 180 k-points, bands at 111 k-points, spin-polarised): 2.8 min on 16 vCPUs (Intel Xeon).", "Together these used 5.2 vCPU-hours."]}}